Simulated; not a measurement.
{"defect": "a vacancy of Ga", "passivant": "2 H", "place": "3.4 Å into the GaN from interface 1, the Ga face, (0001), of GaN under Al₂O₃", "stack": "Al₂O₃ on GaN(0001)", "series": ["H at one Ga vacancy (at Ga110, a vacancy of Ga) in a stack of Al₂O₃ on GaN(0001), by the number of passivating atoms"], "model": "The clean cell has 285 atoms and is 11.5 × 11.5 Å in the plane. It repeats 13 Å of GaN and 11 Å of amorphous Al₂O₃, with no vacuum. The cell is a periodic stack of 13 Å of GaN(0001), at its own r²SCAN lattice in the plane, and 11 Å of amorphous Al₂O₃, of about 3.2 g/cm³. The channel's two faces have 14 Ga–O, 12 N–Al, 3 N–H and 1 Ga–H bonds. The film has just enough oxygen to close every shell. The learned potentials NEP89 and PET-MAD melted the film and cooled it over about 110 ps, with restraints that kept the faces' chosen bonds, the layers and a small dipole, and hindered its crystallising. It was chosen from several such quenches for a clean gap and a weak field in the channel, in r²SCAN. r²SCAN made and undid 24 defects in it, to let it settle, and relaxed its atoms and its period. A real interface has many local structures, and this is only one model. The disorder of so small a cell leaves a built-in field of about 0.9 V/nm in the film, in HSE06, which shifts its levels with depth. The Al₂O₃ has partly ordered, following the crystal, with its O in five planes, so it is no true glass, though its band edges are taken as the glass's.", "method": "Plane-wave PAW DFT in our DFT code, with waves that fade out about a cutoff of 510 eV and end at 561, the one k-point (¼, ¼, ¼) and 0.01 eV of Gaussian smearing. The meta-GGA r²SCAN and the screened hybrid HSE06 each relaxed all the atoms, at a fixed lattice. The learned potential PET-MAD, which knows no charge, relaxed 84 starts of the bare defect and 56 with the passivant, and proposed their forms. Rough neutral single points, and then the relaxed states' orbitals, suggested which charges could be stable with the Fermi level between about -0.2 and 3.5 eV on HSE06's scale below. No charge past ±4 was tried, nor past ±2 in a cell that differs from the clean one only by an O atom or an added H. This case is an exception, as its search went on to +6. r²SCAN relaxed the likeliest forms, and any that were built by rule, with the charge +4, +3, +2, +1, 0, −1, −2 or −3 when bare and +6, +5, +4, +3, +2, +1, 0 or −1 with the passivant. In each charge that the bare defect or the passivated one held, it also relaxed any new form among the lowest two that another learned potential found from those forms and 32 or more distortions. For the bare and the passivated defect that search had two rounds, whose starts and forms are counted together, repeats included. The second had more and other distortions, and handed up to twice as many forms to r²SCAN. In the end, in the model of the images, one Gaussian and its dipole were replaced, unless that gave a lower energy, by three Gaussian charges of either sign, at the defect's centre and 4 Å above and below it, which add up to its own and are fitted to the far atoms' potential. The forms were then ranked again. HSE06 relaxed the lowest of them, and further starts. Each charge's lowest state was then solved again with a free spin and a search for lower electronic states. A charge counts only if it stays at the defect, and its periodic images are removed by this study's own solution of Komsa and Pasquarello's model for layered dielectrics. The single points are only of the charges that HSE06 holds. So small a cell can't show a shallow level. A layer's band edges are calculated apart, in the same functional on a k-mesh, and lined up by the potential at its inner atoms. They are the bulk material's, and lack a thin layer's confinement, though a monolayer's are those of the lone sheet. A crystal's have r²SCAN's shift from spin–orbit coupling, which nothing else has, and a glass's lie in the tails of its bands. No energy has vibrations or temperature.", "known_errors": "Against 10 measured activation energies of H₂'s reaction with dangling bonds and of the H's loss, with zero-point terms, HSE06 was 0.35 eV off on average (16% of their size). That missed our marks, but beat predicting no change between like cases. The others' mean misses were: HISS 0.36 eV (17%), r²SCAN 0.39 eV (18%). At the Si and Ge of a channel, its barriers counted from H₂ in the gas were on average 0.33 eV too low (21%), and its energies to free an H atom 0.48 eV too high (18%). Some of the measured barriers count from H₂ dissolved in the oxide, which could move that first error by 0.1 eV (6%) either way. Those are all in Si, SiGe, SiC or SiO₂, and no other material's, passivant's or step's energy was checked. r²SCAN's anharmonic X–H stretches were on average 2.6% from 12 measured ones, some of them on free surfaces. That failed our check, as it did no better between like cases than predicting no change. Against 10 measured levels of dangling bonds at Si and SiC under SiO₂, HSE06 was 0.58 eV off on average (28% of the gap). That failed our check, as it did no better between like cases than predicting no change. On Si its +1/0 levels were on average 0.31 eV too low (28%), and its 0/−1 levels 0.13 eV too high (12%). On SiC those of a C adatom over a second-layer C, which may not be the measured centre, were 2.01 eV too high (62%). On the hollow site, which was tried afterwards, its +1/0 level was 0.43 eV too low (13%), and its 0/−1 level 0.92 eV too high (28%). Against 46 measured levels of main-group defects in bulk crystals, placed in the middle of such stacks' channels, HSE06 gave a value for 43, and was 0.13 eV off on average (7% of the gap). That missed our marks, but beat predicting no change between like cases. Against 24 measured levels of transition metals placed likewise, HSE06 was 0.18 eV off on average (13% of the gap). That passed our check. Against 9 measured levels in insulators, which are less surely assigned, HSE06 gave a value for 7, and was 0.54 eV off on average (8% of the insulator's calculated gap), mostly too low. That missed our marks, but beat predicting no change between like cases. Against 36 measured valence offsets at insulators, HSE06 was 0.73 eV off on average (36% of their size), mostly too low. That missed our marks, but beat predicting no change between like cases. HSE06's isotropic hyperfine couplings were a median of 22% from 9 measured ones. That missed our marks, but beat predicting no change between like cases. This stack's HSE06 barrier for holes from GaN into amorphous Al₂O₃, at its (0001) face, is 0.65 eV (60%) under the median of 5 laboratories' measurements, which span 1.4 eV. This stack's HSE06 barrier for holes from GaN into amorphous Al₂O₃, at its (000-1) face, is 0.56 eV (28%) under one laboratory's measurement. This stack's HSE06 barrier for electrons from GaN into amorphous Al₂O₃, at its (0001) face, is 0.40 eV (18%) under one laboratory's measurement. A 4×4 k-mesh moved r²SCAN's formation energies of seven defects by up to 0.03 eV (about 1%) in a stack on Si that is 12 Å wide, and a Si vacancy's by 0.18 eV (about 5%) in one of 11 Å. The search for forms had one round unless the method says two, and it can miss a lower one, above all in a glass. After one round, a harder search put some charge over 0.1 eV lower in r²SCAN in 18 of 70 random defects, by 0.55 eV on average (19% of those formation energies) and up to 1.3. After two, a third round did so in 8 of 50 others, by 0.47 eV on average (23% of those formation energies) and up to 1.0. A state with fewer than two unpaired electrons had our DFT code's light search for lower electronic states, and its standard one lowered none of 180 such states. In 139 defects, VASP's r²SCAN levels on the same structures differed by 0.02 eV on average (0.8% of the first layer's HSE06 gap). In 73 cases drawn at random, a wider search from another seed found a passivated form over 0.1 eV lower in r²SCAN for 21, by up to 3.44 eV (74% of its binding energy). In 69 cases, VASP's r²SCAN binding energy on the same structures differed by 0.03 eV on average (0.5%).", "notes": ["The lone interstitial: In HSE06's charge +1 it brings the new bonds N14–Ga59 and N74–H286. In HSE06's charge −1 it brings the new bonds Ga46–H286, Ga48–H286 and Ga58–H286.", "Bare: In HSE06's charge +4, +3, +2 and +1 a neighbouring N has moved into the vacant site and left its own, which makes another defect. So a level between such a charge and another joins two different defects.", "Bare: In HSE06 these atoms have left their sites in the clean stack, by up to 2.1 Å: in charge +4, +3 and +2, O151 and O225; in charge +1, N125, O151 and O225. The energies and levels of such a charge include that rearrangement.", "Bare: In charge +1 the atoms ended in different forms in HSE06 and r²SCAN, so part of their difference is one of structure.", "Bare: In HSE06's charge +4, +3, +2 and +1 the stack has rebonded well beyond the defect, and an atom over 5 Å away has moved by over 1 Å. Its energy and levels include that rearrangement.", "Bare: In r²SCAN charge +1 has another spin than in HSE06.", "With the passivant: In HSE06 these atoms have left their sites in the clean stack, by up to 2.4 Å: in charge +5, +4 and +3, N125, O151 and O225; in charge +2 and +1, N125 and O151. The energies and levels of such a charge include that rearrangement.", "With the passivant: In charge +1 the atoms ended in different forms in HSE06 and r²SCAN, so part of their difference is one of structure.", "With the passivant: In HSE06's charge +5 the stack has rebonded well beyond the defect, and an atom over 5 Å away has moved by over 1 Å. Its energy and levels include that rearrangement.", "With the passivant: In r²SCAN charge +1 has another spin than in HSE06."], "conventions": "Edges, levels and orbitals count from each functional's own valence edge of GaN, where that layer comes nearest to the bare defect, though a lone interstitial inside that layer counts from the edge at its own place. A built-in field makes that edge vary with depth, which moves any energy that changes the charge. A binding energy is what it takes to remove the passivant, and a reaction energy is negative where passivation gives energy off. An energy at an edge or at mid-gap has the Fermi level there in GaN, and each defect in its lowest held charge. Atoms keep their numbers in the clean stack, added ones follow those, and z runs across the layers. Each near atom is at its periodic image nearest the defect, so a bond may cross the cell's edge. An IAO charge is an atom's charge in our DFT code's intrinsic atomic orbitals.", "band_edges_eV": {"HSE06": {"GaN": {"valence": 0.0, "conduction": 3.21}, "amorphous Al₂O₃": {"valence": -0.39, "conduction": 5.04}}, "HISS": {"GaN": {"valence": 0.0, "conduction": 4.06}, "amorphous Al₂O₃": {"valence": -0.64, "conduction": 5.87}}, "TASK": {"GaN": {"valence": 0.0, "conduction": 3.11}, "amorphous Al₂O₃": {"valence": -0.24, "conduction": 5.88}}, "r²SCAN": {"GaN": {"valence": 0.0, "conduction": 2.36}, "amorphous Al₂O₃": {"valence": -0.13, "conduction": 4.24}}, "G₀W₀ from HSE06, in the bulk crystal, on HSE06's scale, with no like correction to the defect's levels": {"known_error": "G₀W₀'s edges aren't shown to be better than the hybrids'. It has no vertex terms or vibrations, its gap of Si is 1.41 eV, or 26% over the 1.12 measured at room temperature, and a start from r²SCAN made seven crystals' gaps 6 to 15% narrower.", "GaN": {"valence": -0.8, "conduction": 3.11}}}, "binding_energy_eV": {"against 2 free H atoms": {"with both in charge +4": {"HSE06": 7.7, "HISS": 8.26, "r²SCAN": 7.55}, "with both in charge +3": {"HSE06": 7.66, "HISS": 8.38, "r²SCAN": 7.58}, "with both in charge +2": {"HSE06": 8.07, "HISS": 8.58, "r²SCAN": 8.04}, "with both in charge +1": {"HSE06": 9.32, "HISS": 9.86, "r²SCAN": 9.3}, "with both in charge 0": {"HSE06": 9.77, "HISS": 9.84, "r²SCAN": 9.52}, "with both in charge −1": {"HSE06": 10.2, "HISS": 10.29, "r²SCAN": 9.95}, "at the valence edge": {"HSE06": 7.77, "HISS": 8.58, "r²SCAN": 7.58}, "at mid-gap": {"HSE06": 9.38, "HISS": 9.9, "r²SCAN": 9.95}, "at the conduction edge": {"HSE06": 7.49, "HISS": 6.78, "r²SCAN": 8.02}}, "against 2 separate atoms of interstitial H, as found at one place 5.1 Å into the GaN": {"at the valence edge, where HSE06 gives that the charge +1": {"r²SCAN": 2.53}, "at mid-gap, where HSE06 gives that the charge +1": {"HSE06": 6.47, "r²SCAN": 7.27}, "at the conduction edge, where HSE06 gives that the charge −1": {"HSE06": 6.42, "r²SCAN": 7.25}}}, "reaction_energy_at_mid-gap_eV": {"exchanging atoms with H₂ molecules": {"HSE06": -4.85, "HISS": -5.37, "r²SCAN": -5.28}}, "effect on the gap of GaN": {"bare, it has a deep level in the gap, though the search didn't reach charge +5, which may be lower; with the passivant, it has a deep level in the gap": ["HSE06", "HISS", "TASK", "r²SCAN"]}, "lowest_held_charges_as_the_Fermi_level_rises_through_that_gap": {"bare": {"HSE06": ["+4", "+3", "+2", "−3"], "HISS": ["+4", "+3", "+2", "−1", "−2", "−3"], "TASK": ["+3", "+2", "−1", "−2", "−3"], "r²SCAN": ["+3", "+2", "−1", "−2", "−3"]}, "passivated": {"HSE06": ["+5", "+4", "+3", "+2", "−1"], "HISS": ["+5", "+4", "+3", "+2", "−1"], "TASK": ["+3", "0", "−1"], "r²SCAN": ["+3", "+2", "0", "−1"]}}, "charge_transition_levels_eV": {"bare": {"+4/+3": {"HSE06": 0.1, "HISS": 0.54, "TASK": -0.41, "r²SCAN": -0.4}, "+3/+2": {"HSE06": 1.16, "HISS": 1.33, "TASK": 0.74, "r²SCAN": 0.69}, "+2/+1, which are never the lowest together in HSE06": {"HSE06": 2.85, "HISS": 3.31, "TASK": 2.32, "r²SCAN": 2.22}, "+2/−1": {"HSE06": 1.88, "HISS": 2.16, "TASK": 1.21, "r²SCAN": 1.17}, "+2/−2": {"HSE06": 1.87, "HISS": 2.19, "TASK": 1.24, "r²SCAN": 1.21}, "+1/0, which are never the lowest together in HSE06": {"HSE06": 1.21, "HISS": 1.12, "TASK": 0.31, "r²SCAN": 0.2}, "0/−1, which are never the lowest together in HSE06": {"HSE06": 1.58, "HISS": 2.05, "TASK": 1.01, "r²SCAN": 1.09}, "−1/−2, which are never the lowest together in HSE06": {"HSE06": 1.83, "HISS": 2.28, "TASK": 1.32, "r²SCAN": 1.33}, "−2/−3": {"HSE06": 1.87, "HISS": 2.32, "TASK": 1.4, "r²SCAN": 1.47}}, "passivated": {"+5/+4": {"HSE06": 0.07, "HISS": 0.31, "TASK": -0.2, "r²SCAN": -0.46}, "+4/+3": {"HSE06": 0.14, "HISS": 0.43, "TASK": -0.38, "r²SCAN": -0.43}, "+3/+2": {"HSE06": 0.75, "HISS": 1.12, "TASK": 0.52, "r²SCAN": 0.23}, "+2/+1, which are never the lowest together in HSE06": {"HSE06": 1.61, "HISS": 2.03, "TASK": 1.12, "r²SCAN": 0.96}, "+2/0": {"HSE06": 1.18, "HISS": 1.59, "TASK": 0.33, "r²SCAN": 0.47}, "+2/−1": {"HSE06": 1.17, "HISS": 1.59, "TASK": 0.42, "r²SCAN": 0.53}, "+1/0, which are never the lowest together in HSE06": {"HSE06": 0.76, "HISS": 1.14, "TASK": -0.46, "r²SCAN": -0.03}, "0/−1, which are never the lowest together in HSE06": {"HSE06": 1.14, "HISS": 1.6, "TASK": 0.61, "r²SCAN": 0.66}}}, "agreement_of_the_functionals": {"spread_of_the_binding_energy_at_mid-gap": "0.57 eV, or 6% of HSE06's binding energy", "all_give_the_reaction_with_the_elements_one_sign": true}, "bare_at_mid-gap_in_HSE06": [{"charge": "+2", "net_spin_moment_mu_B": 1, "atoms": [{"atom": "N94", "bonds_angstrom": {"Ga109": 1.841, "Ga119": 1.85, "Ga79": 1.871}, "bond_angles_degrees": [111.9, 112.0, 113.8], "iao_charge": -0.91, "iao_charge_in_the_clean_stack": -0.85}, {"atom": "N98", "bonds_angstrom": {"N125": 1.446, "Ga107": 1.987, "Ga83": 2.003, "Ga114": 2.092}, "bond_angles_degrees": [100.6, 100.7, 101.3, 110.7, 117.2, 124.2], "iao_charge": -0.52, "iao_charge_in_the_clean_stack": -0.85}, {"atom": "N91", "bonds_angstrom": {"N125": 1.449, "Ga106": 1.982, "Ga76": 2.009, "Ga120": 2.114}, "bond_angles_degrees": [100.4, 101.0, 101.6, 110.6, 118.2, 122.8], "iao_charge": -0.52, "iao_charge_in_the_clean_stack": -0.85}, {"atom": "N125", "bonds_angstrom": {"N98": 1.446, "N91": 1.449}, "bond_angles_degrees": [118.5], "iao_charge": -0.06, "iao_charge_in_the_clean_stack": -0.85}, {"atom": "Ga136", "bonds_angstrom": {"O151": 1.9, "N135": 1.925, "N121": 1.944, "O225": 2.086}, "bond_angles_degrees": [90.0, 105.1, 110.6, 112.4, 117.7, 121.3], "iao_charge": 1.02, "iao_charge_in_the_clean_stack": 0.94}, {"atom": "Ga139", "bonds_angstrom": {"O151": 1.919, "N124": 1.922, "N134": 1.924, "O154": 1.971}, "bond_angles_degrees": [98.3, 108.5, 109.2, 109.4, 114.6, 116.0], "iao_charge": 1.02, "iao_charge_in_the_clean_stack": 0.94}, {"atom": "Ga143", "bonds_angstrom": {"O151": 1.907, "N129": 1.923, "N122": 1.925, "O158": 1.97}, "bond_angles_degrees": [90.1, 104.7, 106.9, 116.2, 117.0, 120.9], "iao_charge": 1.01, "iao_charge_in_the_clean_stack": 0.94}, {"atom": "O151", "bonds_angstrom": {"Ga136": 1.9, "Ga143": 1.907, "Ga139": 1.919}, "bond_angles_degrees": [114.4, 121.0, 124.0], "iao_charge": -0.73, "iao_charge_in_the_clean_stack": -0.84}], "distances_across_the_defect_angstrom": {"N98–N125": 1.45, "N91–N125": 1.45, "N98–N91": 2.49, "N94–N125": 2.67, "N94–N91": 3.17, "N94–N98": 3.21}, "new_bonds_angstrom": {"N91–N125": 1.45, "N98–N125": 1.45, "Ga136–O225": 2.09, "Ga139–O151": 1.92, "Ga143–O151": 1.91, "O212–Al252": 1.99}, "broken_bonds_angstrom": {"N125–Ga136": 3.38, "N125–Ga139": 3.82, "N125–Ga143": 3.15, "O151–Al230": 3.04, "O151–Al275": 3.53, "Al203–O237": 2.41, "O212–Al231": 2.9, "O225–Al252": 3.74}, "largest_move_of_a_host_atom_angstrom": {"within 5 Å": 2.14, "beyond": 1.82}, "hirshfeld_spins": {"N125": 0.61}, "hyperfine_couplings_MHz": [{"atom": "Ga107", "isotope": "Ga-69", "isotropic": 176.3, "principal_values": [165.5, 166.5, 196.9]}, {"atom": "Ga106", "isotope": "Ga-69", "isotropic": 172.7, "principal_values": [162.1, 163.0, 192.9]}, {"atom": "N125", "isotope": "N-14", "isotropic": 53.7, "principal_values": [12.9, 13.9, 134.1]}, {"atom": "N94", "isotope": "N-14", "isotropic": 11.9, "principal_values": [9.2, 9.2, 17.3]}], "localised_orbitals": [{"eV": -0.48, "spin": "down", "filling": 1.0, "share_on_the_near_atoms": 0.42, "largest_shares": {"N125": 0.13, "N98": 0.09, "N91": 0.07, "N94": 0.04}}, {"eV": -0.19, "spin": "up", "filling": 1.0, "share_on_the_near_atoms": 0.72, "largest_shares": {"N94": 0.32, "N125": 0.13, "N91": 0.08, "N98": 0.07}}, {"eV": 0.15, "spin": "down", "filling": 1.0, "share_on_the_near_atoms": 0.78, "largest_shares": {"N94": 0.56}}, {"eV": 0.54, "spin": "up", "filling": 1.0, "share_on_the_near_atoms": 0.84, "largest_shares": {"N125": 0.29, "N94": 0.27, "N98": 0.08, "N91": 0.08}}, {"eV": 3.49, "spin": "down", "filling": 0.0, "share_on_the_near_atoms": 0.67, "largest_shares": {"N125": 0.38, "N98": 0.06}}], "included_correction_for_periodic_images_eV": 0.45}], "passivated_in_HSE06": [{"charge": "+5", "net_spin_moment_mu_B": 0, "atoms": [{"atom": "H286", "bonds_angstrom": {"N94": 1.008}, "iao_charge": 0.26}, {"atom": "H287", "bonds_angstrom": {"N98": 1.007}, "iao_charge": 0.26}, {"atom": "N94", "bonds_angstrom": {"H286": 1.008, "Ga109": 1.935, "Ga119": 1.948, "Ga79": 1.986}, "bond_angles_degrees": [101.4, 105.6, 109.8, 112.3, 113.1, 113.7], "iao_charge": -0.81, "iao_charge_in_the_clean_stack": -0.85}, {"atom": "N98", "bonds_angstrom": {"H287": 1.007, "Ga114": 1.938, "Ga107": 1.941, "Ga83": 1.977}, "bond_angles_degrees": [101.9, 107.6, 107.8, 111.6, 112.8, 114.1], "iao_charge": -0.81, "iao_charge_in_the_clean_stack": -0.85}, {"atom": "N91", "bonds_angstrom": {"N125": 1.094}, "iao_charge": 0.1, "iao_charge_in_the_clean_stack": -0.85}, {"atom": "N125", "bonds_angstrom": {"N91": 1.094}, "iao_charge": 0.13, "iao_charge_in_the_clean_stack": -0.85}, {"atom": "Ga76", "bonds_angstrom": {"N75": 1.87, "N61": 1.871, "N65": 1.88}, "bond_angles_degrees": [119.2, 120.1, 120.4], "iao_charge": 0.87, "iao_charge_in_the_clean_stack": 0.86}, {"atom": "Ga106", "bonds_angstrom": {"N103": 1.865, "N92": 1.871, "N121": 1.914}, "bond_angles_degrees": [116.2, 120.5, 120.9], "iao_charge": 0.87, "iao_charge_in_the_clean_stack": 0.85}], "distances_across_the_defect_angstrom": {"N91–N125": 1.09, "N94–N125": 2.8, "N98–N125": 2.94, "N98–N91": 3.14, "N94–N91": 3.3, "N94–N98": 3.44}, "new_bonds_angstrom": {"N91–N125": 1.09, "N94–H286": 1.01, "N98–H287": 1.01, "Ga136–O225": 2.0, "Ga139–O151": 1.95, "Ga143–O151": 1.93, "O212–Al252": 2.02}, "broken_bonds_angstrom": {"Ga76–N91": 2.37, "N91–Ga106": 2.48, "N91–Ga120": 2.67, "N125–Ga136": 2.99, "N125–Ga139": 3.86, "N125–Ga143": 3.83, "O151–Al230": 3.21, "O151–Al275": 3.7, "Al203–O237": 2.35, "O212–Al231": 2.88, "O225–Al252": 3.81}, "largest_move_of_a_host_atom_angstrom": {"within 5 Å": 2.32, "beyond": 1.86}, "localised_orbitals": [{"eV": 0.84, "spin": "both", "filling": 0.0, "share_on_the_near_atoms": 0.84, "largest_shares": {"N125": 0.39, "N91": 0.35}}, {"eV": 1.06, "spin": "both", "filling": 0.0, "share_on_the_near_atoms": 0.89, "largest_shares": {"N91": 0.41, "N125": 0.4}}], "included_correction_for_periodic_images_eV": 3.06}, {"charge": "+4", "net_spin_moment_mu_B": 1, "atoms": [{"atom": "H286", "bonds_angstrom": {"N94": 1.011}, "iao_charge": 0.27}, {"atom": "H287", "bonds_angstrom": {"N98": 1.01}, "iao_charge": 0.27}, {"atom": "N94", "bonds_angstrom": {"H286": 1.011, "Ga109": 1.926, "Ga119": 1.942, "Ga79": 1.977}, "bond_angles_degrees": [101.7, 106.8, 107.5, 112.8, 113.3, 113.7], "iao_charge": -0.81, "iao_charge_in_the_clean_stack": -0.85}, {"atom": "N98", "bonds_angstrom": {"H287": 1.01, "Ga107": 1.938, "Ga114": 1.938, "Ga83": 1.971}, "bond_angles_degrees": [104.5, 106.9, 107.4, 111.4, 112.7, 113.3], "iao_charge": -0.81, "iao_charge_in_the_clean_stack": -0.85}, {"atom": "N91", "bonds_angstrom": {"N125": 1.167, "Ga106": 2.081, "Ga76": 2.189}, "bond_angles_degrees": [110.1, 119.2, 129.9], "iao_charge": -0.12, "iao_charge_in_the_clean_stack": -0.85}, {"atom": "N125", "bonds_angstrom": {"N91": 1.167, "Ga136": 2.333}, "bond_angles_degrees": [120.6], "iao_charge": -0.1, "iao_charge_in_the_clean_stack": -0.85}, {"atom": "Ga120", "bonds_angstrom": {"N105": 1.859, "N99": 1.864, "N135": 1.905}, "bond_angles_degrees": [117.7, 118.2, 120.4], "iao_charge": 0.9, "iao_charge_in_the_clean_stack": 0.85}, {"atom": "Ga139", "bonds_angstrom": {"O154": 1.912, "N134": 1.932, "N124": 1.936, "O151": 1.955}, "bond_angles_degrees": [105.7, 109.5, 109.5, 110.2, 110.3, 111.7], "iao_charge": 1.01, "iao_charge_in_the_clean_stack": 0.94}], "distances_across_the_defect_angstrom": {"N91–N125": 1.17, "N94–N125": 2.81, "N98–N125": 3.03, "N98–N91": 3.17, "N94–N98": 3.43, "N94–N91": 3.53}, "new_bonds_angstrom": {"N91–N125": 1.17, "N94–H286": 1.01, "N98–H287": 1.01, "Ga139–O151": 1.96, "Ga143–O151": 1.94, "O155–Al213": 2.26, "Al178–O217": 2.12}, "broken_bonds_angstrom": {"N91–Ga120": 2.66, "N125–Ga139": 3.88, "N125–Ga143": 3.9, "O151–Al230": 3.41, "O151–Al275": 3.74, "O225–Al252": 3.54}, "largest_move_of_a_host_atom_angstrom": {"within 5 Å": 2.36, "beyond": 1.36}, "hirshfeld_spins": {"N125": 0.44, "N91": 0.26}, "hyperfine_couplings_MHz": [{"atom": "Ga106", "isotope": "Ga-69", "isotropic": 121.1, "principal_values": [94.5, 95.0, 173.8]}, {"atom": "N125", "isotope": "N-14", "isotropic": 14.7, "principal_values": [-14.5, -12.4, 71.1]}, {"atom": "Ga76", "isotope": "Ga-69", "isotropic": 17.1, "principal_values": [-0.4, 0.3, 51.5]}, {"atom": "Ga136", "isotope": "Ga-69", "isotropic": 10.9, "principal_values": [-2.5, -2.0, 37.2]}], "localised_orbitals": [{"eV": 1.22, "spin": "down", "filling": 0.0, "share_on_the_near_atoms": 0.75, "largest_shares": {"N125": 0.37, "N91": 0.23, "Ga106": 0.06}}, {"eV": 1.3, "spin": "up", "filling": 0.0, "share_on_the_near_atoms": 0.86, "largest_shares": {"N91": 0.4, "N125": 0.37}}, {"eV": 1.56, "spin": "down", "filling": 0.0, "share_on_the_near_atoms": 0.86, "largest_shares": {"N91": 0.39, "N125": 0.38}}], "included_correction_for_periodic_images_eV": 1.93}, {"charge": "+3", "net_spin_moment_mu_B": 2, "atoms": [{"atom": "H286", "bonds_angstrom": {"N94": 1.019}, "iao_charge": 0.28}, {"atom": "H287", "bonds_angstrom": {"N98": 1.018}, "iao_charge": 0.28}, {"atom": "N94", "bonds_angstrom": {"H286": 1.019, "Ga109": 1.926, "Ga119": 1.939, "Ga79": 1.968}, "bond_angles_degrees": [102.0, 106.7, 108.3, 112.7, 113.1, 113.2], "iao_charge": -0.82, "iao_charge_in_the_clean_stack": -0.85}, {"atom": "N98", "bonds_angstrom": {"H287": 1.018, "Ga114": 1.926, "Ga107": 1.93, "Ga83": 1.952}, "bond_angles_degrees": [102.3, 106.3, 107.6, 112.6, 113.2, 113.8], "iao_charge": -0.82, "iao_charge_in_the_clean_stack": -0.85}, {"atom": "N91", "bonds_angstrom": {"N125": 1.274, "Ga106": 2.068, "Ga120": 2.079, "Ga76": 2.103}, "bond_angles_degrees": [96.3, 97.3, 109.7, 110.5, 116.2, 126.4], "iao_charge": -0.38, "iao_charge_in_the_clean_stack": -0.85}, {"atom": "N125", "bonds_angstrom": {"N91": 1.274, "Ga136": 2.129}, "bond_angles_degrees": [111.6], "iao_charge": -0.25, "iao_charge_in_the_clean_stack": -0.85}, {"atom": "Ga139", "bonds_angstrom": {"O154": 1.917, "N134": 1.933, "O151": 1.934, "N124": 1.937}, "bond_angles_degrees": [103.5, 109.2, 109.3, 111.2, 111.6, 111.9], "iao_charge": 1.01, "iao_charge_in_the_clean_stack": 0.94}, {"atom": "Ga143", "bonds_angstrom": {"O158": 1.893, "N129": 1.926, "O151": 1.93, "N122": 1.936}, "bond_angles_degrees": [93.7, 107.4, 109.1, 114.7, 115.5, 116.1], "iao_charge": 1.02, "iao_charge_in_the_clean_stack": 0.94}], "distances_across_the_defect_angstrom": {"N91–N125": 1.27, "N98–N125": 2.79, "N94–N125": 2.82, "N94–N98": 3.44, "N98–N91": 3.44, "N94–N91": 3.47}, "new_bonds_angstrom": {"N91–N125": 1.27, "N94–H286": 1.02, "N98–H287": 1.02, "Ga139–O151": 1.93, "Ga143–O151": 1.93, "O155–Al213": 2.21, "Al178–O217": 2.11}, "broken_bonds_angstrom": {"N125–Ga139": 3.81, "N125–Ga143": 3.62, "O151–Al230": 3.35, "O151–Al275": 3.65, "O225–Al252": 3.43}, "largest_move_of_a_host_atom_angstrom": {"within 5 Å": 2.16, "beyond": 1.25}, "hirshfeld_spins": {"N125": 0.97, "N91": 0.47}, "hyperfine_couplings_MHz": [{"atom": "Ga120", "isotope": "Ga-69", "isotropic": 86.7, "principal_values": [76.9, 77.3, 105.7]}, {"atom": "Ga106", "isotope": "Ga-69", "isotropic": 80.4, "principal_values": [70.8, 71.4, 98.9]}, {"atom": "Ga76", "isotope": "Ga-69", "isotropic": 36.1, "principal_values": [25.9, 26.2, 56.3]}, {"atom": "Ga136", "isotope": "Ga-69", "isotropic": 26.4, "principal_values": [15.0, 15.5, 48.8]}], "localised_orbitals": [{"eV": -0.93, "spin": "up", "filling": 1.0, "share_on_the_near_atoms": 0.7, "largest_shares": {"N125": 0.33, "N91": 0.26}}, {"eV": 1.53, "spin": "down", "filling": 0.0, "share_on_the_near_atoms": 0.77, "largest_shares": {"N125": 0.35, "N91": 0.21, "Ga136": 0.06}}, {"eV": 2.34, "spin": "down", "filling": 0.0, "share_on_the_near_atoms": 0.8, "largest_shares": {"N125": 0.47, "N91": 0.2}}], "included_correction_for_periodic_images_eV": 1.11}, {"charge": "+2", "net_spin_moment_mu_B": 1, "atoms": [{"atom": "H286", "bonds_angstrom": {"N94": 1.039}, "iao_charge": 0.29}, {"atom": "H287", "bonds_angstrom": {"N98": 1.038}, "iao_charge": 0.29}, {"atom": "N94", "bonds_angstrom": {"H286": 1.039, "Ga109": 1.916, "Ga119": 1.93, "Ga79": 1.954}, "bond_angles_degrees": [101.1, 105.4, 110.2, 112.8, 113.1, 113.3], "iao_charge": -0.83, "iao_charge_in_the_clean_stack": -0.85}, {"atom": "N98", "bonds_angstrom": {"H287": 1.038, "Ga114": 1.915, "Ga107": 1.922, "Ga83": 1.938}, "bond_angles_degrees": [100.7, 105.8, 109.6, 112.7, 113.1, 113.9], "iao_charge": -0.84, "iao_charge_in_the_clean_stack": -0.85}, {"atom": "N91", "bonds_angstrom": {"N125": 1.382, "Ga106": 1.987, "Ga76": 1.989, "Ga120": 1.999}, "bond_angles_degrees": [98.4, 98.6, 110.0, 110.6, 115.4, 123.5], "iao_charge": -0.5, "iao_charge_in_the_clean_stack": -0.85}, {"atom": "N125", "bonds_angstrom": {"N91": 1.382, "Ga136": 1.961}, "bond_angles_degrees": [106.4], "iao_charge": -0.43, "iao_charge_in_the_clean_stack": -0.85}, {"atom": "Ga139", "bonds_angstrom": {"O151": 1.911, "O154": 1.928, "N134": 1.935, "N124": 1.937}, "bond_angles_degrees": [102.0, 108.8, 109.2, 111.0, 112.3, 113.2], "iao_charge": 1.01, "iao_charge_in_the_clean_stack": 0.94}, {"atom": "Ga143", "bonds_angstrom": {"O158": 1.902, "O151": 1.915, "N129": 1.929, "N122": 1.94}, "bond_angles_degrees": [92.6, 106.9, 108.5, 115.5, 115.8, 117.1], "iao_charge": 1.02, "iao_charge_in_the_clean_stack": 0.94}], "distances_across_the_defect_angstrom": {"N91–N125": 1.38, "N98–N125": 2.72, "N94–N125": 2.74, "N94–N98": 3.43, "N98–N91": 3.44, "N94–N91": 3.46}, "new_bonds_angstrom": {"N91–N125": 1.38, "N94–H286": 1.04, "N98–H287": 1.04, "Ga139–O151": 1.91, "Ga143–O151": 1.91, "O155–Al213": 2.17, "Al178–O217": 2.1}, "broken_bonds_angstrom": {"N125–Ga139": 3.71, "N125–Ga143": 3.53, "O151–Al230": 3.3, "O151–Al275": 3.58, "O225–Al252": 3.33}, "largest_move_of_a_host_atom_angstrom": {"within 5 Å": 2.07, "beyond": 1.17}, "hirshfeld_spins": {"N125": 0.6, "N91": 0.17}, "hyperfine_couplings_MHz": [{"atom": "Ga120", "isotope": "Ga-69", "isotropic": 139.6, "principal_values": [126.8, 128.7, 163.1]}, {"atom": "Ga106", "isotope": "Ga-69", "isotropic": 127.8, "principal_values": [115.2, 117.2, 151.1]}, {"atom": "N125", "isotope": "N-14", "isotropic": 27.0, "principal_values": [-9.6, -7.5, 98.0]}, {"atom": "Ga136", "isotope": "Ga-69", "isotropic": -85.9, "principal_values": [-91.6, -86.7, -79.4]}], "localised_orbitals": [{"eV": -0.43, "spin": "up", "filling": 1.0, "share_on_the_near_atoms": 0.76, "largest_shares": {"N125": 0.38, "N91": 0.24}}, {"eV": -0.18, "spin": "up", "filling": 1.0, "share_on_the_near_atoms": 0.8, "largest_shares": {"N125": 0.33, "N91": 0.21, "Ga136": 0.05}}, {"eV": 0.09, "spin": "down", "filling": 1.0, "share_on_the_near_atoms": 0.81, "largest_shares": {"N125": 0.35, "N91": 0.2, "Ga136": 0.06}}, {"eV": 2.7, "spin": "down", "filling": 0.0, "share_on_the_near_atoms": 0.83, "largest_shares": {"N125": 0.49, "N91": 0.15}}], "included_correction_for_periodic_images_eV": 0.48}, {"charge": "+1", "net_spin_moment_mu_B": 0, "atoms": [{"atom": "H286", "bonds_angstrom": {"N125": 1.039}, "iao_charge": 0.28}, {"atom": "H287", "bonds_angstrom": {"N98": 1.041}, "iao_charge": 0.3}, {"atom": "N94", "bonds_angstrom": {"Ga109": 1.855, "Ga119": 1.867, "Ga79": 1.883}, "bond_angles_degrees": [112.3, 113.0, 113.5], "iao_charge": -0.93, "iao_charge_in_the_clean_stack": -0.85}, {"atom": "N98", "bonds_angstrom": {"H287": 1.041, "Ga114": 1.903, "Ga107": 1.912, "Ga83": 1.923}, "bond_angles_degrees": [96.4, 106.4, 110.0, 113.7, 114.1, 114.6], "iao_charge": -0.84, "iao_charge_in_the_clean_stack": -0.85}, {"atom": "N91", "bonds_angstrom": {"N125": 1.471, "Ga106": 1.938, "Ga120": 1.943, "Ga76": 1.963}, "bond_angles_degrees": [94.9, 100.5, 110.2, 110.6, 117.7, 122.6], "iao_charge": -0.57, "iao_charge_in_the_clean_stack": -0.85}, {"atom": "N125", "bonds_angstrom": {"H286": 1.039, "N91": 1.471, "Ga136": 1.903}, "bond_angles_degrees": [105.1, 108.7, 117.8], "iao_charge": -0.62, "iao_charge_in_the_clean_stack": -0.85}, {"atom": "Ga139", "bonds_angstrom": {"O151": 1.909, "N134": 1.931, "N124": 1.931, "O154": 1.944}, "bond_angles_degrees": [100.5, 108.1, 109.8, 110.4, 113.4, 114.1], "iao_charge": 1.01, "iao_charge_in_the_clean_stack": 0.94}, {"atom": "Ga143", "bonds_angstrom": {"O151": 1.911, "O158": 1.915, "N129": 1.929, "N122": 1.938}, "bond_angles_degrees": [91.5, 106.8, 107.8, 115.3, 116.4, 118.4], "iao_charge": 1.02, "iao_charge_in_the_clean_stack": 0.94}], "distances_across_the_defect_angstrom": {"N91–N125": 1.47, "N98–N125": 2.72, "N94–N125": 2.77, "N94–N98": 3.45, "N94–N91": 3.48, "N98–N91": 3.5}, "new_bonds_angstrom": {"N91–N125": 1.47, "N98–H287": 1.04, "N125–H286": 1.04, "Ga139–O151": 1.91, "Ga143–O151": 1.91, "O155–Al213": 2.12, "Al178–O217": 2.11}, "broken_bonds_angstrom": {"N125–Ga139": 3.68, "N125–Ga143": 3.43, "O151–Al230": 3.25, "O151–Al275": 3.53, "O225–Al252": 3.3}, "largest_move_of_a_host_atom_angstrom": {"within 5 Å": 2.03, "beyond": 1.14}, "localised_orbitals": [{"eV": 0.2, "spin": "both", "filling": 1.0, "share_on_the_near_atoms": 0.78, "largest_shares": {"N94": 0.4, "N125": 0.12, "N91": 0.06, "H286": 0.06}}, {"eV": 0.49, "spin": "both", "filling": 1.0, "share_on_the_near_atoms": 0.86, "largest_shares": {"N125": 0.37, "N91": 0.16, "N94": 0.07, "H286": 0.06}}], "included_correction_for_periodic_images_eV": 0.07}, {"charge": "0", "net_spin_moment_mu_B": 1, "atoms": [{"atom": "H286", "bonds_angstrom": {"N125": 1.024}, "iao_charge": 0.29}, {"atom": "H287", "bonds_angstrom": {"N91": 1.022}, "iao_charge": 0.3}, {"atom": "N94", "bonds_angstrom": {"Ga109": 1.877, "Ga119": 1.888, "Ga79": 1.897}, "bond_angles_degrees": [109.3, 109.6, 109.9], "iao_charge": -0.93, "iao_charge_in_the_clean_stack": -0.85}, {"atom": "N98", "bonds_angstrom": {"Ga114": 1.925, "Ga107": 1.927, "Ga83": 1.942}, "bond_angles_degrees": [114.3, 116.3, 116.8], "iao_charge": -0.59, "iao_charge_in_the_clean_stack": -0.85}, {"atom": "N91", "bonds_angstrom": {"H287": 1.022, "Ga106": 1.937, "Ga120": 1.947, "Ga76": 1.959}, "bond_angles_degrees": [102.3, 104.8, 110.7, 111.3, 113.5, 113.7], "iao_charge": -0.82, "iao_charge_in_the_clean_stack": -0.85}, {"atom": "N125", "bonds_angstrom": {"H286": 1.024, "Ga143": 1.934, "Ga136": 1.953, "Ga139": 1.957}, "bond_angles_degrees": [98.9, 106.9, 109.5, 110.5, 114.3, 116.5], "iao_charge": -0.82, "iao_charge_in_the_clean_stack": -0.85}, {"atom": "O181", "bonds_angstrom": {"Al196": 1.774, "Al252": 1.853, "Al209": 1.933}, "bond_angles_degrees": [99.9, 107.2, 130.7], "iao_charge": -0.89, "iao_charge_in_the_clean_stack": -0.89}, {"atom": "Al213", "bonds_angstrom": {"O152": 1.781, "O212": 1.796, "O238": 1.81, "O155": 1.829}, "bond_angles_degrees": [90.3, 106.1, 109.5, 112.5, 115.3, 121.9], "iao_charge": 1.33, "iao_charge_in_the_clean_stack": 1.32}], "distances_across_the_defect_angstrom": {"N94–N91": 3.26, "N94–N125": 3.27, "N94–N98": 3.41, "N98–N91": 3.44, "N91–N125": 3.48, "N98–N125": 3.57}, "new_bonds_angstrom": {"N91–H287": 1.02, "N125–H286": 1.02, "O155–Al213": 1.83, "O181–Al209": 1.93}, "broken_bonds_angstrom": {"O181–Al213": 3.1}, "largest_move_of_a_host_atom_angstrom": {"within 5 Å": 0.27, "beyond": 0.69}, "hirshfeld_spins": {"N98": 0.74}, "hyperfine_couplings_MHz": [{"atom": "N98", "isotope": "N-14", "isotropic": 33.7, "principal_values": [-4.8, -4.7, 110.6]}, {"atom": "Ga107", "isotope": "Ga-69", "isotropic": -104.5, "principal_values": [-106.9, -105.0, -101.7]}, {"atom": "Ga114", "isotope": "Ga-69", "isotropic": -103.1, "principal_values": [-104.7, -103.1, -101.5]}, {"atom": "N95", "isotope": "N-14", "isotropic": 5.9, "principal_values": [3.6, 3.6, 10.5]}], "localised_orbitals": [{"eV": -0.12, "spin": "up", "filling": 1.0, "share_on_the_near_atoms": 0.63, "largest_shares": {"N94": 0.45}}, {"eV": -0.06, "spin": "down", "filling": 1.0, "share_on_the_near_atoms": 0.65, "largest_shares": {"N94": 0.46}}, {"eV": 1.7, "spin": "down", "filling": 0.0, "share_on_the_near_atoms": 0.78, "largest_shares": {"N98": 0.66}}], "included_correction_for_periodic_images_eV": 0.0}, {"charge": "−1", "net_spin_moment_mu_B": 0, "atoms": [{"atom": "H286", "bonds_angstrom": {"N125": 1.026}, "iao_charge": 0.3}, {"atom": "H287", "bonds_angstrom": {"N91": 1.025}, "iao_charge": 0.31}, {"atom": "N94", "bonds_angstrom": {"Ga119": 1.862, "Ga109": 1.863, "Ga79": 1.882}, "bond_angles_degrees": [110.3, 111.2, 112.2], "iao_charge": -0.93, "iao_charge_in_the_clean_stack": -0.85}, {"atom": "N98", "bonds_angstrom": {"Ga107": 1.857, "Ga114": 1.864, "Ga83": 1.877}, "bond_angles_degrees": [109.6, 112.2, 112.3], "iao_charge": -0.94, "iao_charge_in_the_clean_stack": -0.85}, {"atom": "N91", "bonds_angstrom": {"H287": 1.025, "Ga106": 1.931, "Ga120": 1.938, "Ga76": 1.954}, "bond_angles_degrees": [101.1, 109.5, 109.6, 111.2, 111.6, 113.4], "iao_charge": -0.82, "iao_charge_in_the_clean_stack": -0.85}, {"atom": "N125", "bonds_angstrom": {"H286": 1.026, "Ga143": 1.933, "Ga136": 1.945, "Ga139": 1.949}, "bond_angles_degrees": [101.3, 103.2, 109.7, 110.8, 114.3, 117.2], "iao_charge": -0.82, "iao_charge_in_the_clean_stack": -0.85}, {"atom": "O181", "bonds_angstrom": {"Al196": 1.774, "Al252": 1.855, "Al209": 1.928}, "bond_angles_degrees": [100.1, 108.8, 130.2], "iao_charge": -0.89, "iao_charge_in_the_clean_stack": -0.89}, {"atom": "Al213", "bonds_angstrom": {"O152": 1.78, "O212": 1.795, "O238": 1.812, "O155": 1.822}, "bond_angles_degrees": [90.5, 106.6, 109.1, 111.6, 116.6, 121.6], "iao_charge": 1.33, "iao_charge_in_the_clean_stack": 1.32}], "distances_across_the_defect_angstrom": {"N98–N91": 3.27, "N94–N91": 3.31, "N94–N125": 3.32, "N94–N98": 3.32, "N98–N125": 3.39, "N91–N125": 3.48}, "new_bonds_angstrom": {"N91–H287": 1.02, "N125–H286": 1.03, "O155–Al213": 1.82, "O181–Al209": 1.93}, "broken_bonds_angstrom": {"O181–Al213": 3.13}, "largest_move_of_a_host_atom_angstrom": {"within 5 Å": 0.15, "beyond": 0.71}, "localised_orbitals": [{"eV": 0.38, "spin": "both", "filling": 1.0, "share_on_the_near_atoms": 0.61, "largest_shares": {"N94": 0.24, "N98": 0.21, "N93": 0.04}}, {"eV": 0.78, "spin": "both", "filling": 1.0, "share_on_the_near_atoms": 0.77, "largest_shares": {"N98": 0.33, "N94": 0.29}}], "included_correction_for_periodic_images_eV": 0.12, "near_atoms_angstrom": {"H287": [-0.42, 0.56, -0.7], "H286": [0.33, -0.31, 0.88], "N125": [0.26, -0.2, 1.9], "N91": [-1.14, 1.25, -0.94], "N94": [-0.24, -1.94, -0.88], "N98": [2.04, 0.48, -0.91], "Ga136": [-1.08, 1.09, 2.48], "Ga120": [-2.86, 0.66, -0.26], "Ga106": [-0.63, 2.97, -0.21], "Ga119": [-1.93, -2.4, -0.25], "Ga143": [2.02, 0.42, 2.39], "Ga139": [-0.23, -2.01, 2.45], "Ga107": [2.41, 2.17, -0.26], "Ga109": [1.08, -3.09, -0.26], "Ga76": [-1.09, 1.2, -2.89], "Ga79": [-0.22, -1.86, -2.76], "Ga114": [3.25, -0.8, -0.3], "Ga83": [1.97, 0.44, -2.79], "N65": [0.22, -0.08, -3.48], "N105": [-3.28, -1.11, -0.9], "N134": [-1.97, -2.45, 1.72], "N129": [3.3, -0.82, 1.67], "N124": [1.14, -3.17, 1.75], "O152": [0.9, 3.71, 4.3], "O155": [3.76, 3.33, 4.13], "Al213": [2.35, 3.45, 5.29], "Al196": [-0.46, 4.83, 4.97], "O212": [2.08, 2.04, 6.37], "O181": [-0.16, 4.67, 6.71], "O238": [3.16, 4.81, 6.17], "Al252": [-0.45, 3.25, 7.85], "Al209": [-0.68, -5.41, 7.63]}}], "hydrogen's_vibrations_in_r²SCAN": {"charge": "−1", "stretches_with_only_that_bond's_atoms_moving_per_cm": [{"bond": "N91–H287", "length_angstrom": 1.027, "with_H": {"harmonic": 3319, "anharmonic_fundamental": 3140}, "with_D": {"harmonic": 2425, "anharmonic_fundamental": 2329}}], "harmonic_modes_of_its_H_with_all_other_atoms_held_per_cm": [877, 992, 1002, 1114, 3189, 3220], "their_zero_point_energy_eV": {"H": 0.644, "D": 0.456}}, "higher_forms_with_the_passivant": {"charge +5": {"r²SCAN": [{"eV_higher": 1.01, "net_spin_moment_mu_B": 0, "new_bonds_angstrom": {"N91–N125": 1.34, "N94–H286": 1.01, "N98–N125": 1.33, "Ga136–O225": 1.95, "Ga139–O151": 2.12, "Ga143–O151": 2.04, "O151–H287": 1.02, "O212–Al252": 2.04}, "broken_bonds_angstrom": {"N125–Ga136": 3.58, "N125–Ga139": 4.04, "N125–Ga143": 3.36, "O151–Al230": 3.4, "O151–Al275": 3.86, "O212–Al231": 2.87, "O225–Al252": 3.85}}, {"eV_higher": 3.06, "net_spin_moment_mu_B": 0, "new_bonds_angstrom": {"N65–H287": 1.01, "Ga79–H287": 1.88, "N91–N125": 1.35, "N98–N125": 1.35, "Ga136–O225": 1.96, "Ga139–O151": 2.1, "Ga143–O151": 2.03, "O151–H286": 1.04, "O212–Al252": 2.05}, "broken_bonds_angstrom": {"N65–Ga79": 2.72, "N125–Ga136": 3.6, "N125–Ga139": 3.98, "N125–Ga143": 3.37, "O151–Al230": 3.44, "O151–Al275": 3.9, "O212–Al231": 2.85, "O225–Al252": 3.86}}, {"eV_higher": 3.59, "net_spin_moment_mu_B": 0, "new_bonds_angstrom": {"N65–H286": 1.01, "Ga79–H286": 1.88, "N91–N125": 1.35, "N98–N125": 1.35, "N129–H287": 1.03, "Ga136–O225": 2.02, "Ga139–O151": 1.94, "Ga143–O151": 1.91, "O212–Al252": 2.0}, "broken_bonds_angstrom": {"N65–Ga79": 2.74, "N125–Ga136": 3.59, "N125–Ga139": 3.99, "N125–Ga143": 3.33, "N129–Ga147": 2.86, "O151–Al230": 3.11, "O151–Al275": 3.55, "O212–Al231": 2.89, "O225–Al252": 3.78}}, {"eV_higher": 3.73, "net_spin_moment_mu_B": 0, "new_bonds_angstrom": {"N91–N125": 1.37, "N97–H287": 1.03, "N98–N125": 1.4, "N129–H286": 1.03, "Ga136–O225": 2.02, "Ga139–O151": 1.95, "Ga143–O151": 1.91, "O155–Al228": 2.24, "O212–Al252": 1.97, "O217–Al276": 2.09}, "broken_bonds_angstrom": {"N125–Ga136": 3.58, "N125–Ga139": 3.94, "N125–Ga143": 3.36, "N129–Ga147": 2.93, "O151–Al230": 3.08, "O151–Al275": 3.51, "O212–Al231": 2.97, "O225–Al252": 3.78}}]}, "charge +4": {"r²SCAN": [{"eV_higher": 0.9, "net_spin_moment_mu_B": 1, "new_bonds_angstrom": {"N91–N125": 1.45, "N94–H286": 1.04, "N98–N125": 1.44, "Ga136–O225": 2.06, "Ga139–O151": 1.88, "Ga143–O151": 1.94, "O154–H287": 0.98, "O212–Al252": 1.97, "O217–Al276": 2.0}, "broken_bonds_angstrom": {"N125–Ga136": 3.45, "N125–Ga139": 3.65, "N125–Ga143": 3.21, "Ga139–O154": 2.33, "O151–Al230": 3.08, "O151–Al275": 3.6, "O212–Al231": 2.94, "O225–Al252": 3.79}}, {"eV_higher": 1.12, "net_spin_moment_mu_B": 1, "new_bonds_angstrom": {"N91–N125": 1.45, "N94–H286": 1.03, "N98–N125": 1.44, "Ga136–O225": 2.06, "Ga139–O151": 1.95, "Ga143–O151": 1.87, "O155–Al228": 2.06, "O158–H287": 0.98, "O212–Al252": 2.03}, "broken_bonds_angstrom": {"N125–Ga136": 3.46, "N125–Ga139": 3.89, "N125–Ga143": 2.8, "Ga143–O158": 2.39, "O151–Al230": 3.16, "O151–Al275": 3.55, "O212–Al231": 2.98, "O225–Al252": 3.79}}, {"eV_higher": 1.68, "net_spin_moment_mu_B": 1, "new_bonds_angstrom": {"N91–N125": 1.45, "N94–H286": 1.03, "N98–N125": 1.45, "Ga136–O225": 2.01, "Ga139–O151": 2.08, "Ga143–O151": 2.07, "O151–H287": 0.97, "O212–Al252": 2.02}, "broken_bonds_angstrom": {"N125–Ga136": 3.51, "N125–Ga139": 3.94, "N125–Ga143": 3.23, "O151–Al230": 3.12, "O151–Al275": 3.5, "O212–Al231": 2.83, "O225–Al252": 3.81}}, {"eV_higher": 3.96, "net_spin_moment_mu_B": 1, "new_bonds_angstrom": {"N65–H286": 1.01, "Ga79–H286": 1.87, "N91–N125": 1.46, "N98–N125": 1.47, "N129–H287": 1.03, "Ga136–O225": 2.05, "Ga139–O151": 1.94, "Ga143–O151": 1.91, "O212–Al252": 1.99}, "broken_bonds_angstrom": {"N65–Ga79": 2.78, "N125–Ga136": 3.48, "N125–Ga139": 3.89, "N125–Ga143": 3.22, "N129–Ga147": 2.83, "O151–Al230": 3.06, "O151–Al275": 3.5, "O212–Al231": 2.92, "O225–Al252": 3.76}}, {"eV_higher": 4.2, "net_spin_moment_mu_B": 1, "new_bonds_angstrom": {"N65–H287": 1.01, "Ga79–H287": 1.87, "N91–N125": 1.46, "N98–N125": 1.46, "Ga136–O225": 2.01, "Ga139–O151": 2.07, "Ga143–O151": 2.06, "O151–H286": 0.97, "O212–Al252": 2.02}, "broken_bonds_angstrom": {"N65–Ga79": 2.77, "N125–Ga136": 3.5, "N125–Ga139": 3.93, "N125–Ga143": 3.19, "O151–Al230": 3.11, "O151–Al275": 3.49, "Al203–O237": 2.3, "O212–Al231": 2.83, "O225–Al252": 3.81}}, {"eV_higher": 4.27, "net_spin_moment_mu_B": 1, "new_bonds_angstrom": {"N91–N125": 1.46, "N97–H287": 1.02, "N98–N125": 1.47, "Ga113–H287": 1.86, "N129–H286": 1.03, "Ga136–O225": 2.06, "Ga139–O151": 1.93, "Ga143–O151": 1.91, "O212–Al252": 2.0}, "broken_bonds_angstrom": {"N97–Ga113": 2.44, "N125–Ga136": 3.44, "N125–Ga139": 3.87, "N125–Ga143": 3.2, "N129–Ga147": 2.85, "O151–Al230": 3.05, "O151–Al275": 3.5, "O212–Al231": 2.9, "O225–Al252": 3.76}}]}, "charge +3": {"r²SCAN": [{"eV_higher": 0.21, "net_spin_moment_mu_B": 0, "new_bonds_angstrom": {"N91–N125": 1.25, "N94–H286": 1.02, "N98–H287": 1.01, "Ga120–N125": 2.1, "Ga139–O151": 1.93, "Ga143–O151": 1.92, "O155–Al213": 2.19, "Al178–O217": 2.11}, "broken_bonds_angstrom": {"N91–Ga120": 2.62, "N125–Ga139": 3.89, "N125–Ga143": 4.05, "O151–Al230": 3.45, "O151–Al275": 3.74, "O225–Al252": 3.43}}, {"eV_higher": 1.98, "net_spin_moment_mu_B": 0, "new_bonds_angstrom": {"N91–N125": 1.54, "N98–N125": 1.53, "N125–H286": 1.06, "Ga136–O225": 2.09, "Ga139–O151": 1.87, "Ga143–O151": 1.94, "O154–H287": 0.97, "O155–Al228": 2.26, "O212–Al252": 1.96, "O217–Al276": 2.01}, "broken_bonds_angstrom": {"N125–Ga136": 3.4, "N125–Ga139": 3.47, "N125–Ga143": 3.15, "Ga139–O154": 2.6, "O151–Al230": 3.08, "O151–Al275": 3.59, "O212–Al231": 2.94, "O225–Al252": 3.78}}]}, "charge +2": {"r²SCAN": [{"eV_higher": 3.64, "net_spin_moment_mu_B": 1, "new_bonds_angstrom": {"N65–H286": 1.03, "N125–H287": 1.02}, "broken_bonds_angstrom": {"Ga50–N65": 2.75}}]}, "charge +1": {"HSE06": [{"eV_higher": 0.3, "net_spin_moment_mu_B": 2, "new_bonds_angstrom": {"N94–H287": 1.02, "N98–H286": 1.01}}], "r²SCAN": [{"eV_higher": 0.04, "net_spin_moment_mu_B": 2, "new_bonds_angstrom": {"N91–H286": 1.02, "N98–H287": 1.02}}, {"eV_higher": 0.09, "net_spin_moment_mu_B": 0, "new_bonds_angstrom": {"N91–N125": 1.49, "N98–H287": 1.05, "N125–H286": 1.04, "Ga139–O151": 1.91, "Ga143–O151": 1.91, "O155–Al213": 2.11, "Al178–O217": 2.12}, "broken_bonds_angstrom": {"N125–Ga139": 3.66, "N125–Ga143": 3.4, "O151–Al230": 3.23, "O151–Al275": 3.51, "O225–Al252": 3.32}}, {"eV_higher": 0.49, "net_spin_moment_mu_B": 0, "new_bonds_angstrom": {"N98–H286": 1.02, "N125–H287": 1.02}}, {"eV_higher": 0.53, "net_spin_moment_mu_B": 0, "new_bonds_angstrom": {"N94–H286": 1.02, "N125–H287": 1.02}}, {"eV_higher": 0.67, "net_spin_moment_mu_B": 0, "new_bonds_angstrom": {"N91–H286": 1.02, "N125–H287": 1.02}}, {"eV_higher": 0.75, "net_spin_moment_mu_B": 0, "new_bonds_angstrom": {"N94–H286": 1.02, "N98–H287": 1.02}}]}, "charge 0": {"HSE06": [{"eV_higher": 0.17, "net_spin_moment_mu_B": 1, "new_bonds_angstrom": {"N98–H286": 1.02, "N125–H287": 1.02}}], "r²SCAN": [{"eV_higher": 0.12, "net_spin_moment_mu_B": 1, "new_bonds_angstrom": {"N91–H287": 1.02, "N98–H286": 1.02}}, {"eV_higher": 0.15, "net_spin_moment_mu_B": 1, "new_bonds_angstrom": {"N91–H286": 1.02, "N125–H287": 1.03}}, {"eV_higher": 0.2, "net_spin_moment_mu_B": 1, "new_bonds_angstrom": {"N94–H286": 1.02, "N125–H287": 1.02}}]}, "charge −1": {"r²SCAN": [{"eV_higher": 0.06, "net_spin_moment_mu_B": 0, "new_bonds_angstrom": {"N94–H286": 1.03, "N98–H287": 1.03, "O155–Al213": 1.83, "O181–Al209": 1.93}, "broken_bonds_angstrom": {"O181–Al213": 3.11}}, {"eV_higher": 0.24, "net_spin_moment_mu_B": 0, "new_bonds_angstrom": {"N91–H286": 1.03, "N125–H287": 1.03}}, {"eV_higher": 0.34, "net_spin_moment_mu_B": 0, "new_bonds_angstrom": {"N94–H286": 1.03, "N98–H287": 1.02}}, {"eV_higher": 2.81, "net_spin_moment_mu_B": 0, "new_bonds_angstrom": {"N65–H287": 1.03, "Ga79–H287": 1.91, "N91–H286": 1.03, "O155–Al213": 1.83, "O181–Al209": 1.92}, "broken_bonds_angstrom": {"N65–Ga79": 2.61, "O181–Al213": 3.12}}]}}, "run_times": ["r²SCAN relaxation in our DFT code, 50 runs (284 to 286 atoms): 75 to 1,506 s each on 16 vCPUs (AMD EPYC, AMD EPYC 9755, AMD EPYC 9R45, Intel Xeon, Intel Xeon 6975P-C).", "search of the defect's forms with the learned potential PET-MAD, 6 runs (284 to 286 atoms): 152 to 578 s each on 16 vCPUs (AMD EPYC, Intel Xeon).", "r²SCAN single point with a search for lower states in our DFT code, 9 runs (284 to 286 atoms): 141 to 1,100 s each on 16 vCPUs (AMD EPYC, AMD EPYC 9755, Intel Xeon, Intel Xeon 6975P-C).", "r²SCAN rough single points on the proposed forms in our DFT code, 21 runs (284 to 286 atoms): 109 to 568 s each on 16 vCPUs (AMD EPYC, AMD EPYC 9755, Intel Xeon, Intel Xeon 6975P-C, Intel Xeon Platinum 8375C).", "relaxations with a learned potential, and not DFT, 30 runs (284 to 286 atoms): 6 to 25 s each on one shared H100.", "r²SCAN relaxation in our DFT code, 122 runs (284 to 286 atoms): 11 to 49 s each on one H100.", "r²SCAN single point with a search for lower states in our DFT code, 18 runs (284 to 286 atoms): 13 to 33 s each on one H100.", "HSE06 relaxation in our DFT code, 4 runs (285 to 286 atoms): 310 to 690 s each on 16 vCPUs (AMD EPYC, Intel Xeon).", "HSE06 single point with a search for lower states in our DFT code, 4 runs (285 to 286 atoms): 611 to 1,440 s each on 32 vCPUs (AMD EPYC, Intel Xeon).", "HSE06 relaxation in our DFT code, 20 runs (284 to 286 atoms): 17 to 70 s each on one H100.", "HSE06 single point with a search for lower states in our DFT code, 15 runs (284 to 286 atoms): 38 to 108 s each on one H100.", "HISS single point with a search for lower states in our DFT code, 15 runs (284 to 286 atoms): 53 to 137 s each on one H100.", "HISS single point with a search for lower states in our DFT code (285 atoms): 607 s on 32 vCPUs (AMD EPYC).", "TASK single point with a search for lower states in our DFT code, 15 runs (284 to 286 atoms): 13 to 34 s each on one H100.", "TASK single point with a search for lower states in our DFT code (285 atoms): 132 s on 16 vCPUs (AMD EPYC).", "r²SCAN displacements of hydrogen in our DFT code (286 atoms): 528 s on 16 vCPUs (AMD EPYC).", "HSE06 relaxation in our DFT code (286 atoms): 382 s on 32 vCPUs (AMD EPYC)."]}